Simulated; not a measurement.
{"formula": "Al2SbAs", "space_group": "P-4m2", "property": "vacancy", "of": {"defect": "As vacancy", "charge": 0}, "method": {"name": "r²SCAN+rVV10 supercell, relaxed in a fixed cell", "program": "dft", "known_error": "In 25 pure metals the vacancy's energy was 0.3 eV from the measured one on average and up to 1.1 eV off, and five vacancies other than O's in compounds with a gap were 0.2 to 1.1 eV too low; no alloy or metallic compound was checked, and of magnetic compounds only two oxides, whose O vacancies were 0.3 and 0.9 eV too high."}, "notes": ["It is in a supercell of 64 atoms that repeats every 11.8 Å.", "In the compound the chemical potential of As is at most its element's, and wherever it is lower, the vacancy costs less by as much.", "Only the neutral defect was calculated, though in a crystal with a gap a charged one may cost less.", "The values leave out spin–orbit coupling.", "The remaining notes are on the crystal's structure and ground state.", "Without spin–orbit coupling, a narrow gap in r²SCAN+rVV10 of a compound of Sb, Te, Hg or Tl can be too wide as well as too narrow.", "With spin–orbit coupling a gap in r²SCAN+rVV10 is usually too narrow, so it needn't be nearer the real one than the gap without."], "caution": "Some of these results are doubtful; see the notes after them.", "structure": {"cell": {"a": 4.177, "c": 5.92}, "sites": [["Al", "2g", 0, 0.5, 0.2692], ["Sb", "1a", 0, 0, 0], ["As", "1c", 0.5, 0.5, 0.5]], "relaxed_in": "r²SCAN+rVV10", "starting_structure": "an ordered model of a disordered alloy, made by putting other elements into a structure from the Materials Project or the Crystallography Open Database and relaxing it with the learned potential PET-OMat"}, "values": {"formation_energy_with_its_atom_put_in_its_element_eV": 4.35, "the_same_with_no_atom_moved_eV": 4.8, "element_as": "grey As (space group R-3m)", "change_of_net_moment_muB": null}, "ground_state": {"method": "r²SCAN+rVV10", "program": "dft", "energy_above_hull_meV_per_atom": 37, "magnetic_order": "none"}, "notes_on_the_results": {"notes": ["In the unrelaxed cell, electrons or holes crowd the bands, for which our own rough estimate has taken 0.16 eV off. Without such corrections, relaxing gains 0.61 eV.", "Relaxing moves the nearest atoms: 4 Al by 0.33 Å inwards on average. The distances that shorten by 0.4 Å or more, to under 3.6 Å, are 2 Al–Al from 4.02 to 3.07 Å.", "It has no moment in this cell, where both spins share an odd number of electrons equally, though a lone vacancy would have at least one unpaired. The crystal's gap in r²SCAN+rVV10 is 1.03 eV, and the vacancy leaves 1.0 empty states in it, about 0.3 eV above the valence band. Its filled levels lie up to about 0.2 eV above the valence band, so any electrons that it frees lie there or lower.", "The final run's finer k-points raised the vacancy's energy by 0.20 eV, which is included. A learned potential (PET-OMat) gave DFT its first guess. It also pushed the atoms around this vacancy to look for other minima, and the lowest that it reached in that way led DFT to the form that counts. Such a search can miss a still lower one. Also relaxed: the same site from its first guess, 0.10 eV higher (its largest move is Al's 0.34 Å and its highest filled level lies about 0.5 eV above the valence band)."]}, "run_times": {"this_property": ["The learned potential PET-OMat, relaxations of a supercell with a vacancy (63 atoms, 1 defect position): 33 s on 16 vCPUs (Intel Xeon).", "r²SCAN+rVV10 relaxation in a fixed cell, 6 runs (4 k-points): from 20 s (64 atoms, 5 steps) to 50 s (63 atoms, spin-polarised, 6 steps) on 16 vCPUs (AMD EPYC), summing to 3.2 min.", "r²SCAN+rVV10 single point, 8 runs (63 atoms): from 27 s (4 k-points, spin-polarised) to 86 s (3×3×3 k-mesh, spin-polarised) on 16 vCPUs (AMD EPYC), summing to 5.4 min.", "r²SCAN+rVV10 single point, 2 runs: 8 s (4 atoms, 432 k-points) and 56 s (63 atoms, 4 k-points) on 4 vCPUs (AMD EPYC).", "Together these used 2.5 vCPU-hours.", "Its runs, timed or not, include those on the perfect crystal, but not any shared ones behind its element's energy."]}}